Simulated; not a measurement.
{"property": "migration barrier of a dopant or an impurity", "host": "ZnSe", "host_structure": "zinc-blende", "guest": "Hf", "defect": "interstitial Hf", "charge": 4, "unpaired_electrons": 0, "choice_of_charge": "A rough first look in r²SCAN tried the charges +4, +3, +2, +1 and 0. This one was taken as the lowest of those over part of the gap. It needn't be the stable one at a given Fermi level.", "definition": "The highest point of the lowest path that was found on which the guest can travel without end in at least one direction, counted from the defect's lowest form (a form is a relaxed local minimum), at a fixed charge and spin. As for diffusion in equilibrium, the path needn't pass through that form, though a guest that starts there has to get out of it first. The guest may take a host atom's site while that atom stays beside it (within 3.3 Å for the lowest form, unless the path has a lower one, and about 4.7 Å on the way, or 0.3 Å more in the larger cell). It leaves out the energy to form the defect, and any trapping at others.", "method": "Plane-wave PAW DFT in our DFT code, on the host's r²SCAN lattice, with the supercell fixed and all atoms free. Forms were relaxed from many starts and joined by climbing-image elastic bands, in r²SCAN at 420 eV, in 64 sites with 2×2×2 k-points. The search then went on from its low forms and hops in 128 sites with one mean-value k-point. In all it took 117 relaxations and 64 bands in r²SCAN. r²SCAN's barrier is from single points on the deciding structures, at 520 eV with 2×2×2 k-points. HSE06's adds to each of those the change from r²SCAN to HSE06 in the 64-site cell, where both relaxed the forms and the bands. HSE06 had no search of its own. The barrier has no spin polarisation. Single points at 420 eV, with the searches' k-points, then tested the lowest form and the highest saddle against r²SCAN's triplet and, if that lay under 2.5 eV above, against a start with opposite spins. Warnings about magnetism can come from those. A charged cell has a uniform background, and no correction, which would nearly cancel in a barrier. There is no zero-point, thermal, spin–orbit or added dispersion term.", "known_errors": "Against measured barriers of interstitials, r²SCAN missed 13 in covalent semiconductors, mostly silicon, by 0.11 eV on average (at worst 0.75 too low); 5 of H, Li and He in TiO₂, SnO₂ and In₂O₃ by 0.42 eV on average (at worst 1.15 too low); and 10 loosely measured ones, most in nitrides, by 0.43 eV on average (at worst 1.15 too low). HSE06 did about as well. None was of a halogen or in HfO₂, ZrO₂ or Al₂O₃, and a measured barrier can include trapping or be along a harder direction. The search can miss a lower form or path. A second one, with other random starts and twice the effort, moved 3 of 97 barriers by over 0.1 eV. VASP, on the same structures, came within 0.02 eV of 18 r²SCAN barriers of closed-shell defects in hosts with a gap, on average, and 0.11 at worst.", "doubts": ["Some of these results are doubtful; see the notes after them."], "migration_barrier_eV": {"r2SCAN": 0.94, "HSE06": 0.93}, "r2SCAN_barrier_is_for_travel": "in all three dimensions", "directions": {"about": "These are r²SCAN's as relaxed, and those by extent count from form A. Directions and planes are in the conventional cell, and stand for their equivalents, which together may span more dimensions than one path does. All but the lowest had a lighter search, and so are upper bounds.", "r2SCAN_barriers_by_extent_of_travel_eV": {"in all three dimensions": 0.91}}, "path": {"about": "Structures and energies here are r²SCAN's as relaxed, before the final single points, and energies count from form A. A letter stands for all of a form's copies by symmetry, and a hop may be taken either way. Up to five of the lowest forms are listed, with those on the path. Other atoms than those named may lie well off their sites.", "forms": {"A": {"r2SCAN_energy_eV": 0.0, "is": "Hf between the sites. Nearest to the guest are 4 Se at 2.49 Å."}, "B": {"r2SCAN_energy_eV": 0.02, "is": "Hf on a site of Zn, with a displaced Zn atom 3.1 Å from it. Nearest to the guest are 4 Se at 2.51 to 2.54 Å and 1 Zn at 3.09 Å."}, "C": {"r2SCAN_energy_eV": 0.22, "is": "Hf between the sites. Nearest to the guest are 6 Se at 2.74 to 2.75 Å and 4 Zn at 2.83 Å."}, "D": {"r2SCAN_energy_eV": 0.53, "is": "Hf between the sites, with a displaced Zn atom 4.1 Å from it. Nearest to the guest are 3 Se at 2.55 to 2.64 Å, 3 Zn at 2.91 to 3.05 Å and 3 Se at 2.92 to 3.03 Å."}}, "hops": [{"hop": 1, "between": ["D", "B"], "largest_moves": "Hf by 2.0 Å", "r2SCAN_energies_along_it_eV": [0.53, 0.64, 0.91, 0.47, 0.11, 0.03], "is_the_highest": true}, {"hop": 2, "between": ["C", "D"], "largest_moves": "Zn by 2.4 Å and Hf by 0.4 Å", "r2SCAN_energies_along_it_eV": [0.22, 0.3, 0.47, 0.66, 0.63, 0.58, 0.53]}], "a_sequence_of_hops_that_repeats": [1, 2, 2, 1], "at_the_highest_saddle": "Nearest to the guest are 3 Se at 2.51 to 2.57 Å.", "r2SCAN_top_of_the_lowest_path_found_that_passes_through_A_as_relaxed_eV": 1.74}, "r2SCAN_as_relaxed_by_sites_in_the_supercell_eV": {"64": 0.99, "128": 0.91, "64, for the larger cell's form and saddle": 1.0}, "structures": {"about": "The cells are the host's r²SCAN ones. The atoms are those within 4.5 Å of the guest, in Å from it, as r²SCAN relaxed them. The saddle needn't lie beside the lowest form.", "space_group": "F-43m (216)", "conventional_cell_ang": [[5.666, 0.0, 0.0], [0.0, 5.666, 0.0], [0.0, 0.0, 5.666]], "supercell_ang": [[0.0, 11.332, 11.332], [11.332, 0.0, 11.332], [11.332, 11.332, 0.0]], "lowest_form": ["Hf 0.00 0.00 0.00", "Se -1.43 1.44 1.44", "Se -1.43 -1.44 -1.44", "Se 1.44 -1.43 1.43", "Se 1.44 1.43 -1.43", "Zn 3.14 0.00 0.00", "Zn -0.01 0.00 -3.14", "Zn -0.01 3.14 0.00", "Zn -0.01 -3.14 0.00", "Zn -0.01 0.00 3.14", "Zn -3.15 0.00 0.00"], "highest_saddle": ["Hf 0.00 0.00 0.00", "Se -2.27 -0.76 0.73", "Se 0.74 2.28 0.74", "Se 0.81 -0.84 -2.29", "Zn 2.19 0.82 2.22", "Zn -0.84 -2.22 2.21", "Se -1.94 1.92 -1.88", "Zn 2.32 -2.36 -0.68", "Se 0.62 -0.64 3.40", "Se 3.42 -0.63 0.62", "Se 0.61 -3.46 0.63", "Zn -0.71 0.69 -3.56", "Zn -0.85 3.67 2.20", "Zn -3.69 0.82 2.20", "Zn 2.20 3.69 -0.82", "Zn -3.71 -2.22 -0.82", "Zn 2.34 0.84 -3.73"]}, "notes_on_the_results": {"doubts": ["In r²SCAN a form with the displaced host atom further from the guest, or the host further rearranged, lies up to 0.1 eV below the lowest compact form. It isn't the zero here, so the barrier may be too low by that much, or the defect may break up before it travels."]}, "warnings_in_any_run_including_those_set_aside": {"cutoff_below_recommended": "The cutoff of 420 eV is below the recommended 500 eV.", "changed_orbitals": "An atom's p, d or f electrons moved to other orbitals or atoms between two SCF runs.", "neb_end_point": "The last end point has a residual force of 0.0569 eV/Å, so the barrier from this end point is underestimated.", "lost_moment": "An atom or the cell lost its initial magnetic moment."}, "run_times": ["a first look at one charge, with several r²SCAN relaxations side by side, in our DFT code (65 atoms): 1,141 s on 16 vCPUs (AMD EPYC).", "a stretch of the search, which is many r²SCAN relaxations and elastic bands, in our DFT code, 6 runs (65 to 129 atoms): 3,156 to 6,654 s each on 16 vCPUs (AMD EPYC).", "r²SCAN single point, in our DFT code, 2 runs (65 atoms): 81 to 325 s each on 16 vCPUs (AMD EPYC).", "r²SCAN single point, at the higher cutoff and on the finer mesh, in our DFT code, 3 runs (129 atoms): 172 to 259 s each on 16 vCPUs (AMD EPYC).", "relaxations in r²SCAN and then in HSE06, in our DFT code, 2 runs (65 atoms): 313 to 377 s each on 16 vCPUs (AMD EPYC).", "elastic bands in r²SCAN and then in HSE06, with their ends' relaxations, in our DFT code (65 atoms): 1,510 s on 16 vCPUs (AMD EPYC).", "HSE06 single point, in our DFT code (65 atoms): 371 s on 16 vCPUs (AMD EPYC).", "r²SCAN single points that test a closed shell against spin-polarised states, in our DFT code (129 atoms): 617 s on 16 vCPUs (AMD EPYC).", "r²SCAN and HSE06 single points that test a closed shell against spin-polarised states, in our DFT code, 2 runs (65 atoms): 1,228 to 1,326 s each on 16 vCPUs (AMD EPYC)."]}